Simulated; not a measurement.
{"property": "cleavage", "host": "Ir", "host_structure": "fcc", "plane": "(1 1 0)", "series": ["The cleavage of fcc Ir", "The cleavage of fcc crystals on (1 1 0)"], "definition": "The work of separation is the energy to part the crystal at a cut, per unit area, and so is the sum of the two new faces' energies. The rigid one moves the two sides apart with no atom relaxed, and the traction is its slope with the opening. The cut is the one with the lowest relaxed work that was found in the plane's own cell, and the lowest work also counts any wider cell that was searched. Griffith's toughness is the stress intensity at which a sharp mode-I crack on this plane releases the lowest work, by anisotropic elasticity in plane strain. It is given as a range over the directions of the crack's front. It leaves out lattice trapping and plastic flow, so a ductile metal's real toughness is far higher. The z axis is the plane's normal, so a slab's upper face is (1 1 0).", "method": "r²SCAN in VASP 6.6.1 (a patched build), on 12 atoms that are 16.3 Å thick, in a cell of 2.72 × 3.84 Å, with about 12.5 Å of vacuum once they're apart. The learned potential PET-MAD ranked 1 cut of the plane's own cell, and searched the lowest for other forms, in 32 relaxations from shakes and bursts of heat. It searched 3 doubled cells and the 2×2 one likewise, for reconstructions and stepped cuts, in 365 more. r²SCAN then relaxed the starts that are listed, and every value and structure here is DFT's. No atom was added or removed, and a reconstruction of a longer period would be missed. Proposed forms in which a layer peels off, or a whole dense plane of a clean face slides onto other sites, were left out, since in a metastable crystal they begin another phase. The slab's middle, with 4 of its atoms, was held as in the crystal. The rest was relaxed on 128 k-points, and the energy is on 288 k-points, with Methfessel–Paxton smearing of 0.16 eV and, where its faces differ, a dipole correction. A relaxation had that only if the slab has a gap and its two vacuum levels differ by over 1 eV. The closed cell has the same points in the plane, and its cut was opened by lengthening its third vector, with fewer points along that as it opens, which can move the curve's tail by up to 3% of the work. All values are from plane waves to 600 eV and the PAW dataset Ir_sv_GW. Stresses were corrected for the basis's Pulay stress. Moments, parallel on each face, were tried on any d elements among the atoms that lose bonds. A magnetic state is given if it's over 4 meV lower, so where moments are just setting in, a traction can be too high by a few per cent of the peak. PBEsol, RPBE and r²SCAN+rVV10 repeated the key energies, and the traction at r²SCAN's peak, as single points on its structures, strained to their own lattices, but for r²SCAN+rVV10, which is on r²SCAN's. The other functionals had the starting moments of r²SCAN's magnetic states, and tried no others. Bader's charges are from critic2. Neighbours are listed out to 3.32 Å, or to 1.22 times the nearest one's distance if that is more, and gaps are those on the k-mesh. There is no spin–orbit coupling, zero-point motion or temperature.", "known_errors": "The main method missed its check against published measurements, most of them taken from abstracts or at second hand: Griffith's toughness was off by 64% (1.3 MPa√m) at the median of 12 measured planes of metallic crystals, and too low in 9, as plastic flow adds to the real one, and the order was right in 60% of the pairs whose measurements differ by over 30%. The plane of lowest toughness was one that is seen to cleave most readily in 36 of 47 crystals. In a sample of planes, a finer k-mesh or a thicker slab moved the work by under 1%, but by 3% where a face reconstructs deeply. Single points in a second code, our DFT code, on the same structures gave most works within 2%, and all within about 4%. With dispersion a slab still attracts its images: twice the vacuum raised such functionals' works by up to 0.013 J/m², which is 3% of a layered crystal's. A harder search of the wider cells was then added wherever a wider form competes, except in metallic elements, but such a plane may have a still lower one. The traction is that of the cut of the lowest rigid work, and on the learned potential another cut's peak is over 10% lower in 4% of planes.", "doubts": ["Some of these results are doubtful; see the notes after them."], "rigid_work_of_separation_J_per_m2": {"r2SCAN": 6.78, "PBEsol": 7.17, "RPBE": 5.7, "r2SCAN+rVV10": 7.69}, "relaxed_work_of_separation_J_per_m2": {"r2SCAN": 6.35, "PBEsol": 6.74, "RPBE": 5.31, "r2SCAN+rVV10": 7.24}, "relaxed_work_of_separation_in_a_wider_cell_J_per_m2": {"r2SCAN": 6.21, "PBEsol": 6.6, "RPBE": 5.16, "r2SCAN+rVV10": 7.14}, "agreement_on_the_lowest_work": "The methods span 1.98 J/m², or 32% of their mean size.", "peak_traction_GPa": {"r2SCAN": 40.8, "PBEsol": 43.1, "RPBE": 36.0, "r2SCAN+rVV10": 43.4}, "agreement_on_the_traction": "The methods span 7.4 GPa, or 18% of their mean size.", "opening_at_the_peak_r2SCAN_ang": 0.52, "Griffith_toughness_r2SCAN_MPa_sqrt_m": [1.94, 2.02], "stiffness_along_the_normal_r2SCAN_GPa": 721, "cut": {"bonds_broken_in_the_cell": "6 Ir–Ir of 2.72 Å", "outermost_atoms": "1 Ir on both faces", "gap_between_its_atomic_planes_ang": 1.36, "bonds_broken_per_nm2": 57.4, "rigid_work_per_broken_bond_r2SCAN_eV": 0.74}, "perfect_crystal_r2SCAN": {"space_group": "Fm-3m (225)", "conventional_cell_to_which_the_indices_refer": {"a_ang": 3.843}, "atoms": [{"element": "Ir", "neighbours_ang": "12 Ir at 2.718", "bader_charge_e": 0.0}]}, "rigid_opening_r2SCAN": {"columns": ["opening_ang", "energy_J_per_m2", "traction_GPa", "largest_moment_muB"], "rows": ["0 | 0.0 | 0.1 | –", "0.15 | 0.211 | 25.1 | –", "0.3 | 0.688 | 36.8 | –", "0.45 | 1.276 | 40.6 | –", "0.52 | 1.562 | 40.8 | –", "0.6 | 1.888 | 40.5 | –", "0.8 | 2.68 | 38.3 | –", "1.05 | 3.585 | 33.8 | –", "1.4 | 4.631 | 25.8 | –", "1.9 | 5.646 | 15.3 | –", "2.6 | 6.364 | 6.3 | –", "3.6 | 6.687 | 1.44 | 0.57", "apart | 6.777 | – | 0.61"]}, "starts_on_the_coarser_mesh_r2SCAN": [{"start": "the rigid cut", "work_J_per_m2": 6.35, "ended": "as the one given"}, {"start": "a shake of the best", "work_J_per_m2": 6.35}, {"start": "the potential's lowest", "cells": 2, "cut": "another, which is stepped", "work_J_per_m2": 6.21, "ended": "as the one given"}], "relaxed_slab_r2SCAN": {"work_function_eV": 4.96, "outermost_atoms_of_either_face": [{"element": "Ir", "depth_ang": 0.0, "moved_outwards_ang": -0.14, "moved_sideways_ang": 0.0, "neighbours_ang": "1 Ir at 2.603, 4 Ir at 2.628, 2 Ir at 2.718", "bader_charge_e": -0.05}, {"element": "Ir", "depth_ang": 1.17, "moved_outwards_ang": 0.05, "moved_sideways_ang": 0.0, "neighbours_ang": "4 Ir at 2.628, 2 Ir at 2.718, 4 Ir at 2.756, 1 Ir at 2.779", "bader_charge_e": 0.02}], "structure": {"cell_ang": [[2.718, 0.0, 0.0], [0.0, 3.843, 0.0], [0.0, 0.0, 27.4]], "atoms_ang": ["Ir 1.359 1.922 6.395", "Ir 2.718 3.843 7.563", "Ir 4.077 5.765 8.998", "Ir 5.435 7.687 10.343", "Ir 6.794 9.609 11.685", "Ir 8.153 11.530 13.044", "Ir 9.512 13.452 14.403", "Ir 10.871 15.374 15.762", "Ir 12.230 17.296 17.105", "Ir 13.589 19.217 18.450", "Ir 14.948 21.139 19.884", "Ir 16.306 23.061 21.053"]}}, "slab_in_the_wider_cell_r2SCAN": {"cell": "2.72 × 7.69 Å", "sort": "a stepped cut, which shares the atoms otherwise between the sides", "work_function_eV": 5.17, "outermost_atoms_of_either_face": [{"element": "Ir", "depth_ang": 0.0, "neighbours_ang": "1 Ir at 2.595, 4 Ir at 2.633, 2 Ir at 2.718", "bader_charge_e": -0.1}, {"element": "Ir", "depth_ang": 1.23, "neighbours_ang": "2 Ir at 2.633, 3 Ir at 2.680, 2 Ir at 2.703, 2 Ir at 2.718", "bader_charge_e": 0.0}, {"element": "Ir", "depth_ang": 2.46, "neighbours_ang": "4 Ir at 2.678, 2 Ir at 2.718, 4 Ir at 2.765, 1 Ir at 2.778", "bader_charge_e": -0.07}], "structure": {"cell_ang": [[2.718, 0.0, 0.0], [0.0, 7.687, 0.0], [0.0, 0.0, 28.8]], "atoms_ang": ["Ir -1.358 1.921 6.434", "Ir -2.717 7.715 7.660", "Ir -2.717 3.815 7.660", "Ir -4.076 9.608 9.029", "Ir -4.076 5.765 8.894", "Ir -5.435 11.529 10.344", "Ir -5.435 7.687 10.344", "Ir -6.794 13.452 11.672", "Ir -6.794 9.608 11.692", "Ir -8.153 15.373 13.044", "Ir -8.153 11.530 13.044", "Ir -9.512 17.295 14.403", "Ir -9.512 13.452 14.403", "Ir -10.870 19.217 15.762", "Ir -10.870 15.373 15.762", "Ir -12.229 21.139 17.114", "Ir -12.229 17.295 17.134", "Ir -13.588 23.060 18.463", "Ir -13.588 19.218 18.463", "Ir -14.947 24.982 19.912", "Ir -14.947 21.139 19.777", "Ir -16.306 26.932 21.147", "Ir -16.306 23.032 21.147", "Ir -17.665 28.826 22.372"]}}, "notes_on_the_results": {"doubts": ["From either of two starts, a single point for PBEsol's value kept under half the moments of the state that it repeats, so it may be another magnetic state's.", "From either of two starts, a single point for RPBE's value kept under half the moments of the state that it repeats, so it may be another magnetic state's.", "r²SCAN gave the host's atoms at the faces moments of up to 0.61 μB, though the crystal isn't a magnet. It tends to overstate metals' magnetism."]}, "run_times": ["r²SCAN relaxation of the crystal, in VASP (1 atoms): 229 s on 16 vCPUs (AMD EPYC).", "a search of cuts and their faces on the learned potential PET-MAD (12 atoms): 80 s on 16 vCPUs (Intel Xeon).", "r²SCAN relaxation of a slab, in VASP (12 atoms): 1,158 s on 16 vCPUs (AMD EPYC).", "r²SCAN trial of moments, in VASP (12 atoms): 7,216 s on 16 vCPUs (AMD EPYC).", "r²SCAN relaxation of a slab, from a shake, in VASP (12 atoms): 1,666 s on 16 vCPUs (AMD EPYC).", "r²SCAN single point of the closed cell, in VASP (12 atoms): 728 s on 16 vCPUs (Intel Xeon).", "r²SCAN single point of a slab, in VASP, 2 runs (12 atoms): 1,273 to 6,444 s each on 16 vCPUs (AMD EPYC).", "r²SCAN single point of a partly opened cut, in VASP, 11 runs (12 atoms): 878 to 17,816 s each on 16 vCPUs (AMD EPYC).", "PBEsol relaxation of the crystal, in VASP (1 atoms): 30 s on 16 vCPUs (AMD EPYC).", "PBEsol single point of the closed cell, in VASP (12 atoms): 323 s on 16 vCPUs (AMD EPYC).", "PBEsol single point of a slab, in VASP, 3 runs (12 atoms): 447 to 1,054 s each on 16 vCPUs (AMD EPYC).", "PBEsol single point of a partly opened cut, in VASP (12 atoms): 342 s on 16 vCPUs (AMD EPYC).", "RPBE relaxation of the crystal, in VASP (1 atoms): 33 s on 16 vCPUs (AMD EPYC).", "RPBE single point of the closed cell, in VASP (12 atoms): 367 s on 16 vCPUs (Intel Xeon).", "RPBE single point of a slab, in VASP, 3 runs (12 atoms): 610 to 1,684 s each on 16 vCPUs (AMD EPYC, Intel Xeon).", "RPBE single point of a partly opened cut, in VASP (12 atoms): 319 s on 16 vCPUs (AMD EPYC).", "r²SCAN+rVV10 single point of the closed cell, in VASP (12 atoms): 573 s on 16 vCPUs (AMD EPYC).", "r²SCAN+rVV10 single point of a slab, in VASP, 2 runs (12 atoms): 1,296 to 4,335 s each on 16 vCPUs (AMD EPYC).", "r²SCAN+rVV10 single point of a partly opened cut, in VASP (12 atoms): 1,741 s on 16 vCPUs (AMD EPYC).", "a search of faces in a wider cell on the learned potential PET-MAD, 4 runs (24 to 48 atoms): 108 to 697 s each on 16 vCPUs (AMD EPYC, Intel Xeon).", "r²SCAN relaxation of a slab, in VASP, 2 runs (24 atoms): 1,051 to 1,947 s each on 32 vCPUs (AMD EPYC, Intel Xeon).", "r²SCAN trial of moments, in VASP (24 atoms): 5,943 s on 32 vCPUs (AMD EPYC).", "r²SCAN single point of a slab, in VASP, 2 runs (24 atoms): 1,808 to 2,386 s each on 32 vCPUs (AMD EPYC, Intel Xeon).", "PBEsol single point of a slab, in VASP, 2 runs (24 atoms): 848 to 869 s each on 32 vCPUs (AMD EPYC, Intel Xeon).", "RPBE single point of a slab, in VASP, 2 runs (24 atoms): 1,213 to 1,229 s each on 32 vCPUs (AMD EPYC).", "r²SCAN+rVV10 single point of a slab, in VASP, 2 runs (24 atoms): 1,803 to 2,593 s each on 32 vCPUs (AMD EPYC).", "r²SCAN phonons and stiffness of the unstrained crystal, in VASP (32 atoms): 2,692 s on 32 vCPUs (AMD EPYC)."]}